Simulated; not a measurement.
{"material": "Ge/Si₀.₄₆₈₇₅Ge₀.₄₀₆₂₅Sn₀.₁₂₅ on Si₀.₂₅Ge₀.₇₅(001)", "family": "junctions of silicon, germanium and tin", "design": {"substrate": "Si0.25Ge0.75", "face": "001", "first": "Ge", "second": "Si0.46875Ge0.40625Sn0.125"}, "junction": "Ge/Si₀.₄₆₈₇₅Ge₀.₄₀₆₂₅Sn₀.₁₂₅ on Si₀.₂₅Ge₀.₇₅(001)", "substrate": "Si0.25Ge0.75", "face": "001", "method": "VASP. Each layer is strained to the substrate's lattice and relaxed in r²SCAN+rVV10. Its band edges are HSE06's, plus the shift that spin–orbit coupling gives the valence edge in r²SCAN. A superlattice of the two, relaxed in r²SCAN, lines them up. An alloy's conduction edge is the centre of its lowest unfolded valley. Its valence edge comes from the centre of its cell's three top levels, split again by the standard three-band formula, with its parents' calculated splitting under this strain and the cell's own strength of spin–orbit coupling.", "check_against_measurements": {"summary": "Against 19 measured junctions on (001), the barrier for holes missed by 0.10 eV on average, which passed narrowly. Most were measured by only one laboratory each, 17 have pure silicon as one side, and only three differ in tin, by up to 10%. The four barriers for electrons all join silicon to alloys with at most 35% germanium, so those in germanium-rich or tin alloys are unchecked, as are junctions of germanium with its tin alloys, the (110) face and the gaps.", "properties": {"barrier for holes": {"bar": "met", "least_change_taken_as_resolved": "0.2 eV"}, "barrier for electrons": {"bar": "missed, with only four measured junctions against the six needed, though those were 0.05 eV off on average", "least_change_taken_as_resolved": "0.2 eV"}}}, "limits": "The atoms are at rest and the interfaces abrupt. Each layer is taken as coherent and uniform, whether or not it could be grown so. This method's gaps are mostly too small, by up to about 0.3 eV in cubic III–V compounds, 0.5 in cubic II–VI ones and 0.9 in ZnO, so it can close a narrow gap that is really open. Against the centre of the top levels in cells of 256 atoms, in r²SCAN without spin–orbit coupling, an alloy's valence edge was mostly within 0.04 eV, but up to 0.12 too low in alloys of very unlike anions, whose highest, partly localised level lay up to 0.18 above it. The small cell also mixes the valleys, so the conduction edge can lie 0.3 eV above the cell's lowest level, and is then uncertain by about 0.1.", "definition": "A barrier is the step in energy that a carrier meets in passing from the first layer into the second, as the mean of the superlattice's two interfaces. For electrons it is the second layer's conduction edge less the first's, and for holes the first layer's valence edge less the second's.", "barriers_eV": {"HSE06": {"electrons": -0.141, "holes": 0.184}, "HSE06 with spin–orbit coupling": {"electrons": -0.141, "holes": 0.193}}, "alignment_as_calculated": "of type II, with electrons in the second layer and holes in the first, whose edges lie 0.56 eV apart, though its smaller barrier is near enough to zero for the method's error to change the type", "first_layer": {"material": "Ge", "cell": "four atoms", "unstrained_a_by_Vegards_law_A": 5.65, "mean_strain_in_plane_percent": -0.96, "strain_along_growth_axis_percent": 0.76, "mean_tensile_stress_in_plane_GPa": -1.5, "mean_bond_lengths_A": {"Ge–Ge": 2.437}, "band_gap_eV": {"HSE06": 0.8, "HSE06 with spin–orbit coupling": 0.704}, "HSE06_valleys_above_conduction_edge_eV": {"L": [0.0, 0.0, 0.0, 0.0], "Δ": [0.13, 0.13, 0.3], "Γ": [0.17], "X": [0.34, 0.34, 0.48]}, "r2SCAN_splitting_of_top_two_valence_bands_eV": 0.078, "structure_before_relaxing": {"cell_A": [[3.957, 0.0, 0.0], [0.0, 3.957, 0.0], [0.0, 0.0, 5.701]], "symbols": ["Ge", "Ge", "Ge", "Ge"], "positions_A": [[0.0, 0.0, 0.713], [1.978, 0.0, 2.138], [1.978, 1.978, 3.563], [0.0, 1.978, 4.989]]}, "structure_after_relaxing": {"cell_A": [[3.957, 0.0, 0.0], [0.0, 3.957, 0.0], [0.0, 0.0, 5.693]], "symbols": ["Ge", "Ge", "Ge", "Ge"], "positions_A": [[0.0, -0.0, 0.712], [1.978, 0.0, 2.135], [1.978, 1.978, 3.558], [-0.0, 1.978, 4.981]]}}, "second_layer": {"material": "Si0.46875Ge0.40625Sn0.125", "cell": "one special quasirandom structure of 32 atoms", "unstrained_a_by_Vegards_law_A": 5.658, "mean_strain_in_plane_percent": -1.1, "strain_along_growth_axis_percent": 0.61, "mean_tensile_stress_in_plane_GPa": -1.5, "mean_bond_lengths_A": {"Ge–Ge": 2.447, "Ge–Sn": 2.569, "Si–Ge": 2.404, "Si–Si": 2.364, "Si–Sn": 2.546, "Sn–Sn": 2.691}, "band_gap_eV": {"HSE06": 0.843, "HSE06 with spin–orbit coupling": 0.756}, "HSE06_valleys_above_conduction_edge_eV": {"Δ": [0.0, 0.01, 0.06], "X": [0.07, 0.08, 0.11], "L": [0.32, 0.34, 0.32, 0.35], "Γ": [1.1]}, "splitting_of_top_two_valence_bands_from_its_parents_under_this_strain_eV": 0.082, "small_cells_own_highest_level_above_the_valence_edge_eV": 0.048, "structure_before_relaxing": {"cell_A": [[7.914, 0.0, 0.0], [0.0, 7.914, 0.0], [0.0, 0.0, 11.434]], "symbols": ["Si", "Si", "Ge", "Si", "Ge", "Si", "Ge", "Ge", "Si", "Sn", "Ge", "Ge", "Si", "Ge", "Si", "Si", "Ge", "Si", "Ge", "Ge", "Ge", "Si", "Si", "Si", "Si", "Si", "Sn", "Sn", "Ge", "Ge", "Si", "Sn"], "positions_A": [[0.0, 0.0, 0.715], [1.978, 0.0, 2.144], [1.978, 1.978, 3.573], [0.0, 1.978, 5.002], [0.0, 0.0, 6.432], [1.978, 0.0, 7.861], [1.978, 1.978, 9.29], [0.0, 1.978, 10.719], [0.0, 3.957, 0.715], [1.978, 3.957, 2.144], [1.978, 5.935, 3.573], [0.0, 5.935, 5.002], [0.0, 3.957, 6.432], [1.978, 3.957, 7.861], [1.978, 5.935, 9.29], [0.0, 5.935, 10.719], [3.957, 0.0, 0.715], [5.935, 0.0, 2.144], [5.935, 1.978, 3.573], [3.957, 1.978, 5.002], [3.957, 0.0, 6.432], [5.935, 0.0, 7.861], [5.935, 1.978, 9.29], [3.957, 1.978, 10.719], [3.957, 3.957, 0.715], [5.935, 3.957, 2.144], [5.935, 5.935, 3.573], [3.957, 5.935, 5.002], [3.957, 3.957, 6.432], [5.935, 3.957, 7.861], [5.935, 5.935, 9.29], [3.957, 5.935, 10.719]]}, "structure_after_relaxing": {"cell_A": [[7.914, 0.0, 0.0], [0.0, 7.914, 0.0], [0.0, 0.0, 11.385]], "symbols": ["Si", "Si", "Ge", "Si", "Ge", "Si", "Ge", "Ge", "Si", "Sn", "Ge", "Ge", "Si", "Ge", "Si", "Si", "Ge", "Si", "Ge", "Ge", "Ge", "Si", "Si", "Si", "Si", "Si", "Sn", "Sn", "Ge", "Ge", "Si", "Sn"], "positions_A": [[0.001, 0.016, 0.672], [1.904, 0.054, 2.117], [1.932, 1.88, 3.657], [-0.012, 1.984, 5.024], [-0.01, 0.063, 6.463], [1.942, 0.018, 7.886], [1.982, 1.952, 9.293], [-0.025, 1.956, 10.652], [-0.094, 3.958, 0.554], [1.951, 3.928, 2.082], [1.88, 6.06, 3.529], [0.043, 5.934, 5.091], [0.011, 3.904, 6.395], [1.912, 3.929, 7.86], [1.851, 5.953, 9.195], [-0.023, 5.967, 10.645], [3.935, 0.128, 0.781], [5.99, 0.118, 2.03], [6.0, 1.974, 3.542], [3.983, 1.948, 5.01], [3.969, 0.094, 6.596], [5.975, 0.031, 7.891], [5.94, 1.936, 9.27], [3.987, 1.967, 10.63], [4.064, 3.813, 0.658], [5.978, 3.819, 1.987], [6.02, 5.916, 3.404], [3.903, 5.969, 5.065], [3.948, 3.867, 6.513], [6.001, 3.921, 7.862], [6.059, 5.973, 9.168], [3.973, 5.935, 10.634]]}}, "superlattice_before_relaxing": {"cell_A": [[7.914, 0.0, 0.0], [0.0, 7.914, 0.0], [0.0, 0.0, 34.156]], "symbols": ["Ge", "Ge", "Ge", "Ge", "Ge", "Ge", "Ge", "Ge", "Ge", "Ge", "Ge", "Ge", "Ge", "Ge", "Ge", "Ge", "Ge", "Ge", "Ge", "Ge", "Ge", "Ge", "Ge", "Ge", "Ge", "Ge", "Ge", "Ge", "Ge", "Ge", "Ge", "Ge", "Ge", "Ge", "Ge", "Ge", "Ge", "Ge", "Ge", "Ge", "Ge", "Ge", "Ge", "Ge", "Ge", "Ge", "Ge", "Ge", "Si", "Si", "Ge", "Si", "Ge", "Si", "Ge", "Ge", "Si", "Sn", "Ge", "Ge", "Si", "Ge", "Si", "Si", "Ge", "Si", "Ge", "Ge", "Ge", "Si", "Si", "Si", "Si", "Si", "Sn", "Sn", "Ge", "Ge", "Si", "Sn", "Si", "Si", "Ge", "Si", "Si", "Sn", "Ge", "Ge", "Ge", "Si", "Ge", "Ge", "Si", "Si", "Sn", "Sn"], "positions_A": [[0.0, 0.0, 0.712], [1.978, 0.0, 2.135], [1.978, 1.978, 3.558], [0.0, 1.978, 4.981], [0.0, 0.0, 6.404], [1.978, 0.0, 7.828], [1.978, 1.978, 9.251], [0.0, 1.978, 10.674], [0.0, 0.0, 12.097], [1.978, 0.0, 13.52], [1.978, 1.978, 14.944], [0.0, 1.978, 16.367], [0.0, 3.957, 0.712], [1.978, 3.957, 2.135], [1.978, 5.935, 3.558], [0.0, 5.935, 4.981], [0.0, 3.957, 6.404], [1.978, 3.957, 7.828], [1.978, 5.935, 9.251], [0.0, 5.935, 10.674], [0.0, 3.957, 12.097], [1.978, 3.957, 13.52], [1.978, 5.935, 14.944], [0.0, 5.935, 16.367], [3.957, 0.0, 0.712], [5.935, 0.0, 2.135], [5.935, 1.978, 3.558], [3.957, 1.978, 4.981], [3.957, 0.0, 6.404], [5.935, 0.0, 7.828], [5.935, 1.978, 9.251], [3.957, 1.978, 10.674], [3.957, 0.0, 12.097], [5.935, 0.0, 13.52], [5.935, 1.978, 14.944], [3.957, 1.978, 16.367], [3.957, 3.957, 0.712], [5.935, 3.957, 2.135], [5.935, 5.935, 3.558], [3.957, 5.935, 4.981], [3.957, 3.957, 6.404], [5.935, 3.957, 7.828], [5.935, 5.935, 9.251], [3.957, 5.935, 10.674], [3.957, 3.957, 12.097], [5.935, 3.957, 13.52], [5.935, 5.935, 14.944], [3.957, 5.935, 16.367], [0.001, 0.016, 17.75], [1.904, 0.054, 19.196], [1.932, 1.88, 20.736], [7.902, 1.984, 22.102], [7.904, 0.063, 23.542], [1.942, 0.018, 24.965], [1.982, 1.952, 26.372], [7.889, 1.956, 27.731], [7.82, 3.958, 17.632], [1.951, 3.928, 19.161], [1.88, 6.06, 20.607], [0.043, 5.934, 22.17], [0.011, 3.904, 23.473], [1.912, 3.929, 24.939], [1.851, 5.953, 26.273], [7.891, 5.967, 27.724], [3.935, 0.128, 17.859], [5.99, 0.118, 19.108], [6.0, 1.974, 20.621], [3.983, 1.948, 22.088], [3.969, 0.094, 23.675], [5.975, 0.031, 24.969], [5.94, 1.936, 26.348], [3.987, 1.967, 27.708], [4.064, 3.813, 17.736], [5.978, 3.819, 19.065], [6.02, 5.916, 20.483], [3.903, 5.969, 22.143], [3.948, 3.867, 23.592], [6.001, 3.921, 24.941], [6.059, 5.973, 26.246], [3.973, 5.935, 27.713], [0.001, 0.016, 29.135], [1.904, 0.054, 30.58], [1.932, 1.88, 32.12], [7.902, 1.984, 33.487], [7.82, 3.958, 29.017], [1.951, 3.928, 30.545], [1.88, 6.06, 31.992], [0.043, 5.934, 33.554], [3.935, 0.128, 29.244], [5.99, 0.118, 30.493], [6.0, 1.974, 32.005], [3.983, 1.948, 33.473], [4.064, 3.813, 29.121], [5.978, 3.819, 30.45], [6.02, 5.916, 31.868], [3.903, 5.969, 33.528]]}, "superlattice_after_relaxing": {"cell_A": [[7.914, 0.0, 0.0], [0.0, 7.914, 0.0], [0.0, 0.0, 34.156]], "symbols": ["Ge", "Ge", "Ge", "Ge", "Ge", "Ge", "Ge", "Ge", "Ge", "Ge", "Ge", "Ge", "Ge", "Ge", "Ge", "Ge", "Ge", "Ge", "Ge", "Ge", "Ge", "Ge", "Ge", "Ge", "Ge", "Ge", "Ge", "Ge", "Ge", "Ge", "Ge", "Ge", "Ge", "Ge", "Ge", "Ge", "Ge", "Ge", "Ge", "Ge", "Ge", "Ge", "Ge", "Ge", "Ge", "Ge", "Ge", "Ge", "Si", "Si", "Ge", "Si", "Ge", "Si", "Ge", "Ge", "Si", "Sn", "Ge", "Ge", "Si", "Ge", "Si", "Si", "Ge", "Si", "Ge", "Ge", "Ge", "Si", "Si", "Si", "Si", "Si", "Sn", "Sn", "Ge", "Ge", "Si", "Sn", "Si", "Si", "Ge", "Si", "Si", "Sn", "Ge", "Ge", "Ge", "Si", "Ge", "Ge", "Si", "Si", "Sn", "Sn"], "positions_A": [[-0.016, 0.04, 0.722], [1.957, 0.047, 2.172], [1.95, 1.975, 3.643], [-0.006, 1.984, 5.064], [-0.002, -0.018, 6.437], [1.986, -0.007, 7.844], [1.982, 1.981, 9.262], [0.007, 1.979, 10.69], [0.013, -0.008, 12.104], [1.985, -0.021, 13.541], [1.986, 1.98, 14.918], [0.008, 1.956, 16.318], [0.022, 3.919, 0.686], [1.959, 3.904, 2.176], [1.979, 5.934, 3.544], [0.006, 5.929, 4.987], [0.002, 3.974, 6.446], [1.986, 3.962, 7.847], [1.985, 5.932, 9.268], [0.004, 5.932, 10.682], [-0.003, 3.963, 12.114], [1.977, 3.975, 13.534], [1.977, 5.93, 15.003], [-0.025, 5.961, 16.422], [3.978, 0.116, 0.826], [5.963, 0.024, 2.201], [5.966, 1.993, 3.615], [3.965, 1.981, 5.008], [3.963, -0.008, 6.415], [5.931, -0.01, 7.851], [5.935, 1.977, 9.27], [3.953, 1.983, 10.695], [3.947, -0.009, 12.099], [5.933, -0.006, 13.494], [5.93, 1.949, 14.925], [3.951, 1.978, 16.348], [3.94, 3.836, 0.774], [5.958, 3.932, 2.136], [5.941, 5.92, 3.562], [3.956, 5.93, 4.98], [3.959, 3.962, 6.421], [5.932, 3.964, 7.853], [5.932, 5.935, 9.275], [3.957, 5.931, 10.687], [3.961, 3.966, 12.12], [5.938, 3.964, 13.55], [5.94, 5.968, 14.952], [3.984, 5.935, 16.409], [0.011, 0.059, 17.782], [1.915, 0.041, 19.206], [1.954, 1.88, 20.727], [7.897, 1.986, 22.067], [7.899, 0.075, 23.527], [1.939, 0.019, 24.946], [1.982, 1.953, 26.346], [7.889, 1.956, 27.704], [7.821, 3.906, 17.676], [1.963, 3.942, 19.175], [1.86, 6.062, 20.626], [0.032, 5.936, 22.182], [0.006, 3.896, 23.456], [1.908, 3.931, 24.917], [1.846, 5.953, 26.248], [7.89, 5.969, 27.695], [3.932, 0.029, 17.839], [5.981, 0.122, 19.103], [5.963, 1.975, 20.614], [3.977, 1.947, 22.103], [3.969, 0.087, 23.669], [5.975, 0.035, 24.956], [5.938, 1.939, 26.328], [3.986, 1.971, 27.678], [4.055, 3.928, 17.717], [5.956, 3.821, 19.065], [6.035, 5.92, 20.474], [3.908, 5.972, 22.124], [3.949, 3.875, 23.582], [6.002, 3.92, 24.923], [6.061, 5.973, 26.223], [3.971, 5.934, 27.682], [0.0, 0.013, 29.103], [1.909, 0.055, 30.535], [1.923, 1.876, 32.075], [7.897, 1.962, 33.448], [7.822, 3.962, 28.981], [1.948, 3.929, 30.509], [1.892, 6.065, 31.943], [0.046, 5.953, 33.481], [3.936, 0.132, 29.203], [5.986, 0.113, 30.454], [6.009, 1.975, 31.952], [3.988, 1.951, 33.396], [4.063, 3.813, 29.09], [5.981, 3.822, 30.408], [6.001, 5.913, 31.83], [3.893, 5.957, 33.508]]}, "run_times": ["r²SCAN+rVV10 relaxation of a strained layer in VASP, 2 runs (4 to 32 atoms): 183 to 1,480 s each on 16 vCPUs (AMD EPYC, Intel Xeon).", "r²SCAN and HSE06 levels of a strained layer in VASP, 2 runs (4 to 32 atoms): 183 to 2,306 s each on 16 vCPUs (AMD EPYC, Intel Xeon).", "r²SCAN levels of a strained layer, without and with spin–orbit coupling, in VASP, 2 runs (4 to 32 atoms): 90 to 698 s each on 16 vCPUs (AMD EPYC).", "r²SCAN relaxation of the superlattice in VASP (96 atoms): 1,607 s on 60 vCPUs (AMD EPYC)."]}